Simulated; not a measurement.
{"formula": "Ta2MoFe", "space_group": "Fm-3m", "property": "magnetic ground state among collinear orders", "method": {"name": "r²SCAN", "program": "dft", "known_error": "On metals of V to Ni other than oxides and halides in our tests, it told rightly whether a magnet has a net moment or is an antiferromagnet in 82 of 96, made strong magnets' net moments 14% too large on average, and gave moments to 13 of 22 that have no magnetic order. Its competing phases and elements may have used any of our builds. Put on one zero, their energies agreed within 0.13 meV per atom in nine of ten, but about one magnetic run in fifty ended in another state."}, "notes": ["The moments are spins alone, and a site's is that within a sphere whose radius is about 0.4 of its atom's shortest bond.", "The values with spin–orbit coupling rest on a further run, with no atom moved and the spins started along c. All the others leave it out.", "r²SCAN puts the magnetic metals Cr, Fe and Co too low in energy beside many of their compounds, so one that has been made can seem unstable, most of all where that element is among its competing phases.", "Plain r²SCAN's moments in the antiferromagnetic metals that we tested were about right where the measured ones are large, but 1 to 2 μB too high where those are about 2 μB or less. Plain r²SCAN also gives moments, small or large, to many metals that have no magnetic order."], "values": {"magnetic_order": "antiferromagnetic", "kind_of_order_is_decided_in_this_method": true, "net_moment_μB_per_formula_unit": 0.0, "site_moments_μB": {"Mo": [0.06, -0.06], "Fe": [1.33, -1.33]}, "with_spin_orbit": {"sizes_of_spin_moments_μB": {"Fe": 1.33}}, "without_it_on_the_same_k_points": {"sizes_of_spin_moments_μB": {"Fe": 1.33}}}, "structure": {"cell": {"a": 6.275}, "sites": [["Ta", "8c", 0.25, 0.25, 0.25], ["Mo", "4a", 0, 0, 0], ["Fe", "4b", 0.5, 0.5, 0.5]], "relaxed_in": "r²SCAN", "starting_structure": "a calculated one from the Alexandria database"}, "ground_state": {"method": "r²SCAN", "program": "dft", "energy_above_hull_meV_per_atom": 56}, "notes_on_the_results": {"notes": ["Spins are opposed in 2/3 of the Fe–Fe pairs at 4.44 Å and in none at 6.27 Å. The spins form alternating (100) layers, 3.1 Å apart.", "This is the lowest state found from five collinear starts. With the two compared states relaxed and with the full k-points, this state lies 67 meV per Fe below parallel spins."]}}